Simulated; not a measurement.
{"material": "amorphous In₂O₃", "defect": "Si in place of In", "method": "These results are calculated by density functional theory, in the hybrid HSE06 unless a key names another functional. The film is modelled by 6 periodic cells, with no surface, which were chosen from 8 for a low energy and a wide gap. First the learned potential PET-MAD-S 1.6 quenched them from the melt at about 60 K/ps, with springs to keep hot anions from pairing. r²SCAN then aged each by keeping whichever of over 100 local disturbances lowered it, and r²SCAN+rVV10 relaxed it to zero stress. Plain r²SCAN then relaxed its atoms once more. Each site is a random In atom of a cell. The film only relaxes about the defect, and isn't melted or annealed with it, so an impurity that was there during growth may be bonded otherwise. Our plane-wave PAW DFT code relaxed each charge at fixed volume and spin, first in r²SCAN (500 eV) from distorted starts and from the neighbouring charges' structures, and then in HSE06 (450 eV) from the best of those, at the k-point (¼, ¼, ¼), with Γ too for the band edges. Spin–orbit coupling and zero-point motion are left out. Charged cells have Kumagai and Oba's correction, and vertical levels that of Gake et al., both in our own code, with the film's dielectric constants from perturbation theory in r²SCAN, at Γ in one to three of its cells.", "known_error": "In our tests, mostly on vacancies, H and main-group guests in oxides and nitrides, a site's thermodynamic level in HSE06 moved by 0.05 eV in VASP at the same structures (root mean square), by 0.2 in a cell four times as large, and by 0.2 with 60% more starts, which moved a mean of six sites by 0.1. Most hardly moved, and a few by 1 eV or more. Those starts moved HSE06's vertical levels by 0.4 eV, and formation energies in both HSE06 and r²SCAN by 0.2, apart from two sites in Si₃N₄. Where we compared them, HSE06's gaps of such cells lay from about 1.5 eV under measured ones (SiO₂ and AlN) to about 1 over (Nb₂O₅), so whether a level near an edge is in a real film's gap isn't settled.", "check_against_measurements": "In HSE06, eleven vertical levels in amorphous oxides were 0.9 eV from measured absorption, photoemission and detrapping energies (root mean square), which misses our bar of 0.6, though an absorption also has the attraction that these leave out. The error in a change was 1.2 eV, against 2.1 for predicting none. HSE06's thermodynamic levels in two silicate glasses failed against redox potentials in melts: under 80% of pairs were in order, and changes were worse than predicting none. A melt compensates each charge and these cells don't, and the errors follow the defect's charge, by about 1 eV for each unit.", "definitions": "A level is the Fermi level at which two relaxed charges are equal in energy, whatever barrier lies between them. A vertical level keeps the atoms of its first charge, and has no attraction between electron and hole. Each method's edges are its own highest filled and lowest empty levels of the same cell with nothing added. They can be tail states, and they and the film's own traps can lie on the miscoordinated atoms that a fast quench leaves. U is the level at which a charge gains an electron less that at which it loses one. It is given only at sites where every carrier is on or beside the defect, and the spin on the Si changes in both steps with no bond between anions made or broken, so its mean needn't be the difference of the mean levels. A carrier counts as spread if under about half of it lies in a sphere of 15 atoms' volume. So small a cell can't hold a shallow, hydrogen-like state. A state with no unpaired electron is spin-restricted. Each method has its own state of each charge, which is the lowest that it found, except that one with a spread carrier has to be 0.7 eV lower to count, and one with a carrier trapped elsewhere 0.5 eV. Charges that weren't tried can be lower, as the film itself can trap further carriers. A bond is any contact within 0.45 Å of the covalent radii's sum that no third atom bridges at over 80°. Formation energies have the Fermi level at the method's own valence edge, and exchange atoms with Si and tetragonal In. They leave out what the glass itself gained, where undoing the defect shows a gain. If the Si held all the change, its formal valence would be the charge plus 3. An atom's spin or share is that in its Voronoi cell.", "charges_tried": ["+1", "0", "−1"], "site": "6 of 6", "place_angstrom": [1.62, 2.41, 0.79], "bonds_of_the_In_that_was_there_in_r2scan": "O at 2.12, O at 2.15, O at 2.16, O at 2.21, O at 2.22, O at 2.26 Å", "the_host_cells_atoms_by_number_of_bonds_in_r2scan": {"In": {"4": 2, "5": 14, "6": 26}, "O": {"3": 18, "4": 45}}, "structure_before_relaxing_made_from_the_r2scan_host": {"lattice_angstrom": [[11.259, -0.035, -0.654], [-0.027, 11.028, 0.091], [-0.638, 0.089, 11.024]], "positions_angstrom": {"In1": [0.72, 10.88, 9.2], "In2": [7.15, 8.45, 10.65], "In3": [4.49, 6.58, 10.65], "In4": [0.12, 1.04, 3.7], "In5": [6.17, 4.48, 4.5], "In6": [6.63, -0.08, 4.91], "In7": [7.61, 6.42, 7.94], "In8": [10.41, 7.83, 2.29], "In9": [1.18, 4.99, 9.66], "In10": [8.27, 10.17, 2.39], "In11": [10.81, 8.02, 9.07], "In12": [3.63, 9.6, 10.62], "In13": [7.71, 7.74, 4.87], "In14": [8.23, 2.53, 2.06], "In15": [1.79, 7.67, 4.61], "In16": [1.99, 6.27, 1.59], "In17": [2.97, 4.67, 5.1], "In18": [6.49, 0.82, 10.46], "In19": [0.87, 2.53, 6.79], "In20": [9.32, 2.75, 8.66], "In21": [5.06, 8.12, 2.64], "In22": [4.71, 7.29, 5.83], "In23": [-0.7, 5.95, 6.53], "In24": [1.87, 10.05, 2.02], "In25": [3.01, 10.61, 6.04], "In26": [4.08, 4.63, 8.11], "In27": [4.63, 3.55, 1.15], "In28": [5.5, 9.62, 8.06], "In29": [9.04, 2.07, 5.19], "In30": [2.17, 7.76, 7.84], "In31": [10.31, 10.77, -0.1], "In32": [6.56, 4.09, 10.12], "In33": [7.63, 5.96, 1.83], "In34": [10.71, 9.65, 5.24], "In35": [3.25, 1.99, 3.69], "In36": [8.71, 10.1, 7.73], "In37": [10.16, 5.12, -0.29], "In38": [6.27, 1.98, 7.12], "In39": [0.11, 4.35, 3.65], "In40": [3.28, 1.84, 8.97], "In41": [5.28, 0.47, 1.94], "O42": [10.8, 5.76, 1.65], "O43": [1.98, 3.65, 8.28], "O44": [2.46, 2.71, 5.44], "O45": [6.4, 7.57, 1.16], "O46": [0.03, 9.66, 11.04], "O47": [4.36, 3.42, 9.99], "O48": [8.71, 8.06, 8.79], "O49": [2.01, 0.73, 7.52], "O50": [0.33, 6.61, 8.25], "O51": [1.97, 5.71, 3.6], "O52": [1.72, 1.25, 10.27], "O53": [8.78, 3.69, 0.42], "O54": [10.75, 9.52, 7.48], "O55": [9.86, 0.67, 8.89], "O56": [3.73, 7.26, 1.06], "O57": [8.85, 0.79, 0.81], "O58": [7.88, 0.71, 6.55], "O59": [6.47, 7.98, 6.83], "O60": [3.58, 1.78, 1.6], "O61": [7.17, 2.28, 9.05], "O62": [5.83, 5.66, 8.89], "O63": [2.01, 9.12, 9.42], "O64": [6.0, 6.63, 4.13], "O65": [10.35, 10.03, 3.13], "O66": [0.6, 0.63, 1.64], "O67": [1.29, 2.82, 2.88], "O68": [7.2, 10.22, 9.25], "O69": [0.07, 6.41, 10.91], "O70": [4.99, 0.82, 3.92], "O71": [8.54, 7.45, 2.99], "O72": [7.96, 0.91, 3.56], "O73": [4.39, 3.87, 3.46], "O74": [1.46, 9.16, 6.14], "O75": [-1.11, 3.02, 7.43], "O76": [10.92, 0.86, 5.14], "O77": [4.58, 0.19, 9.49], "O78": [11.7, 4.45, 5.03], "O79": [3.84, 8.84, 7.1], "O80": [8.66, 9.43, 5.66], "O81": [3.89, 9.91, 1.58], "O82": [-0.4, 3.61, 10.58], "O83": [6.63, 9.36, 3.66], "O84": [3.76, 8.4, 4.26], "O85": [5.19, 0.07, 6.49], "O86": [10.0, 2.68, 3.29], "O87": [10.95, 7.44, 4.43], "O88": [6.58, 10.27, 0.96], "O89": [7.65, 4.31, 3.07], "O90": [8.5, 6.41, -0.04], "O91": [9.36, 9.09, 0.81], "O92": [2.63, 6.5, 6.2], "O93": [7.21, 3.11, 5.65], "O94": [1.22, 8.18, 2.58], "O95": [2.67, 4.4, 0.62], "O96": [8.54, 6.17, 6.06], "O97": [4.43, 2.69, 7.41], "O98": [2.13, 0.1, 3.97], "O99": [5.13, 8.39, 9.74], "O100": [6.36, 2.08, 1.05], "O101": [3.0, 6.17, 9.16], "O102": [8.54, 4.75, 8.85], "O103": [4.83, 5.14, 6.11], "O104": [6.05, 4.98, 0.72], "Si105": [1.62, 2.41, 0.79]}}, "gap_in_hse06_ev": 1.91, "gap_in_r2scan_ev": 0.88, "levels": [{"charges": "+1/0", "above_valence_edge_in_hse06_ev": null, "below_conduction_edge_in_hse06_ev": null, "notes_on_hse06": ["Here there is no value, as a carrier is spread over the cell at charge 0."]}, {"charges": "0/−1", "above_valence_edge_in_hse06_ev": null, "below_conduction_edge_in_hse06_ev": null, "notes_on_hse06": ["Here there is no value, as a carrier is spread over the cell at charge 0 and −1."]}], "states_in_hse06": [{"charge": "+1", "unpaired_electrons": 0, "lowest_of_the_charges_tried_at_fermi_levels": "throughout the gap", "formation_energy_in_r2scan_ev": -3.44, "correction_included_in_hse06_ev": -0.05, "bonds_of_the_added_Si": "O at 1.65, O at 1.65, O at 1.68, O at 1.70 Å", "other_minima": [{"uncorrected_energy_over_this_in_hse06_ev": 0.29, "unpaired_electrons": 0}], "unpaired_electrons_tried_in_either_method": [0], "starts": {"HSE06": 2, "r²SCAN": 7}, "largest_force_ev_per_angstrom": 0.046, "relaxed_positions_of_atoms_that_moved_over_0.15_angstrom": {"In1": [0.62, 11.06, 9.38], "In4": [0.05, 0.87, 3.76], "In6": [6.83, -0.21, 4.98], "In9": [1.26, 5.2, 9.48], "In25": [3.45, 10.25, 5.44], "In28": [5.58, 9.48, 8.03], "In30": [2.19, 7.92, 7.75], "In33": [7.66, 5.83, 1.76], "In39": [0.23, 4.22, 3.53], "O42": [10.95, 5.76, 1.6], "O43": [1.99, 3.83, 8.14], "O44": [2.09, 2.76, 5.05], "O49": [1.74, 1.01, 7.87], "O50": [0.38, 6.74, 8.15], "O52": [1.41, 1.77, 10.59], "O53": [8.71, 3.86, 0.51], "O56": [3.73, 7.04, 1.17], "O60": [3.73, 1.66, 1.62], "O65": [10.23, 9.94, 3.25], "O66": [0.48, 0.47, 1.8], "O67": [1.27, 2.93, 2.16], "O70": [4.86, 0.48, 4.04], "O71": [8.61, 7.16, 3.04], "O74": [1.58, 9.24, 6.04], "O77": [4.48, 0.33, 9.59], "O78": [11.57, 4.46, 4.94], "O82": [-0.45, 3.59, 10.73], "O85": [5.36, -0.04, 6.51], "O95": [2.58, 4.22, 0.39], "Si105": [1.52, 2.9, 0.54]}}, {"charge": "0", "unpaired_electrons": 1, "carriers": "some spread over the cell", "bonds_of_the_added_Si": "O at 1.65, O at 1.65, O at 1.68, O at 1.70 Å", "atoms_with_most_spin": [{"atom": "In25", "spin": 0.02, "from_the_added_atom_angstrom": 6.4, "bonds": "O at 2.18, O at 2.20, O at 2.20, O at 2.21, O at 2.29, O at 2.34 Å"}], "other_minima": [{"uncorrected_energy_over_this_in_hse06_ev": 0.26, "unpaired_electrons": 1}], "unpaired_electrons_tried_in_either_method": [1], "starts": {"HSE06": 3, "r²SCAN": 17}, "largest_force_ev_per_angstrom": 0.007, "relaxed_positions_of_atoms_that_moved_over_0.15_angstrom": {"In1": [0.63, 11.04, 9.37], "In4": [0.05, 0.87, 3.75], "In6": [6.82, -0.2, 4.98], "In9": [1.26, 5.2, 9.48], "In25": [3.44, 10.26, 5.44], "In28": [5.58, 9.48, 8.02], "In30": [2.18, 7.93, 7.76], "In39": [0.23, 4.22, 3.53], "In40": [3.18, 1.95, 9.02], "O42": [10.94, 5.75, 1.61], "O43": [1.99, 3.83, 8.14], "O44": [2.09, 2.75, 5.06], "O49": [1.74, 1.01, 7.87], "O50": [0.36, 6.74, 8.16], "O52": [1.41, 1.76, 10.59], "O53": [8.71, 3.84, 0.51], "O56": [3.73, 7.03, 1.18], "O60": [3.72, 1.65, 1.61], "O65": [10.22, 9.94, 3.25], "O66": [0.48, 0.48, 1.79], "O67": [1.28, 2.93, 2.17], "O70": [4.85, 0.49, 4.04], "O71": [8.6, 7.17, 3.04], "O74": [1.58, 9.25, 6.04], "O77": [4.48, 0.34, 9.59], "O82": [-0.46, 3.57, 10.75], "O85": [5.36, -0.03, 6.52], "O95": [2.58, 4.22, 0.39], "Si105": [1.52, 2.89, 0.54]}}, {"charge": "−1", "unpaired_electrons": 0, "carriers": "some spread over the cell", "bonds_of_the_added_Si": "O at 1.65, O at 1.65, O at 1.67, O at 1.70 Å", "other_minima": [{"uncorrected_energy_over_this_in_hse06_ev": 0.23, "unpaired_electrons": 0}], "unpaired_electrons_tried_in_either_method": [0, 2], "starts": {"HSE06": 2, "r²SCAN": 31}, "largest_force_ev_per_angstrom": 0.005, "relaxed_positions_of_atoms_that_moved_over_0.15_angstrom": {"In1": [0.63, 11.03, 9.38], "In4": [0.05, 0.86, 3.75], "In6": [6.82, -0.2, 4.98], "In9": [1.26, 5.2, 9.48], "In25": [3.43, 10.27, 5.45], "In28": [5.6, 9.48, 8.01], "In30": [2.18, 7.94, 7.77], "In39": [0.23, 4.22, 3.53], "In40": [3.18, 1.95, 9.03], "O43": [1.99, 3.83, 8.14], "O44": [2.1, 2.74, 5.07], "O49": [1.74, 1.0, 7.86], "O50": [0.36, 6.74, 8.16], "O52": [1.41, 1.77, 10.59], "O53": [8.71, 3.84, 0.51], "O56": [3.74, 7.03, 1.18], "O60": [3.72, 1.65, 1.6], "O65": [10.22, 9.94, 3.25], "O66": [0.47, 0.49, 1.78], "O67": [1.29, 2.93, 2.18], "O70": [4.85, 0.5, 4.04], "O71": [8.6, 7.17, 3.05], "O74": [1.57, 9.25, 6.05], "O77": [4.48, 0.35, 9.59], "O82": [-0.46, 3.56, 10.77], "O85": [5.36, -0.03, 6.52], "O95": [2.58, 4.22, 0.39], "Si105": [1.52, 2.89, 0.55]}}]}